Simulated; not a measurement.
{"material": "amorphous Ge₄₀Se₆₀", "family": "selector and phase-change alloys", "design": {"base": "Se", "second": "Ge", "second_percent": 40, "third": null, "third_percent": 0, "fourth": null, "fourth_percent": 0}, "nominal_atomic_percent": {"Ge": 40.0, "Se": 60.0}, "method": "One cell of this glass, which learned potentials quenched from the melt and DFT then relaxed. One cell's values scatter about the glass's. The melts were cooled under a load, which was chosen to bring six trial glasses near their measured densities. So fast a quench leaves more disorder than a real glass has, and the composition may really crystallise or unmix. VASP then calculated the cells in r²SCAN+rVV10 at one k-point, without spin. A cell counts as relaxed if no force is over 0.15 eV/Å. A learned potential proposes how the ions follow a strain or a field, and directions in which it slides are pinned. That can leave one cell's modulus a fifth too high. The moduli are Voigt's averages, an upper bound. Neighbours are counted within 0.4 Å of the sum of their covalent radii but not across four-membered rings, and their means are over the atoms. The mean bond length averages each kind of bond's median. The formation energy is from the elements' crystals and molecules, whose runs had their own cutoff and k-meshes, with no correction. The electrons' responses are plain r²SCAN's. The spectrum is of independent electrons on a finer mesh, with the empty bands raised by HSE06's shift. Tauc's line is fitted where α is 100,000 to 400,000 per cm. The index is at 1550 nm, from that spectrum alone. The index leaves out the defects' absorption, below the Tauc gap or under 0.25 eV in r²SCAN. A nearly gapless cell's index can be a fifth from the others'.", "check_against_measurements": {"summary": "Against measurements on chalcogenide films and glasses, this method's mean error, and its root-mean-square error in a change, were: density 3% low and 4% (32 cases, and 1 with no value); Young's modulus 14% low and 20% (32 cases); index 7% high and 11% (18 cases); dielectric constant κ 4% high and 24% (8 cases, and 2 with no value); Tauc gap 22% low and 29% (27 cases). Over amorphous materials of all sorts, they were 1% high and 2% for 50 bond lengths, and 1% high and 13% for 53 coordination numbers. Between like materials the Tauc gap did no better than predicting no change. There were too few cases to judge dielectric constant κ. No formation energy or thermal conductivity was compared.", "properties": {"density": {"bar": "met", "least_change_taken_as_resolved": "10%"}, "Young's modulus": {"bar": "missed, with an error in a change of 20%, against a bar of 13% and 44% for predicting no change", "least_change_taken_as_resolved": "22%"}, "refractive index": {"bar": "missed, with an error in a change of 11%, against a bar of 3.5% and 22% for predicting no change", "least_change_taken_as_resolved": "13%"}, "mean bond length": {"bar": "missed, with an error in a change of 2.7% among films, against a bar of 2% and 22% for predicting no change", "least_change_taken_as_resolved": "4%"}, "mean coordination number": {"bar": "missed, with an error in a change of 13% (15% among films), against a bar of 10% and 69% for predicting no change", "least_change_taken_as_resolved": "17%"}}, "failed": {"Tauc gap, between like materials": "an error in a change of 29%, against a bar of 9% and 24% for predicting no change"}}, "atoms_in_the_cell": {"Ge": 40, "Se": 60}, "density_g_per_cm3": 4.362, "youngs_modulus_gpa": 21.37, "mean_coordination": 2.76, "mean_bond_length_angstrom": 2.407, "formation_energy_ev_per_atom": -0.183, "static_dielectric_constant": 11.453, "refractive_index": 2.762, "tauc_gap_ev": 1.47, "bulk_modulus_gpa": 15.808, "shear_modulus_gpa": 8.383, "electronic_dielectric_constant": 7.219, "hse06_gap_between_levels_at_gamma_ev": 1.398, "failures": [], "structure_from_the_learned_potential": {"cubic_cell_side_angstrom": 14.211, "positions_angstrom": {"Ge": [[0.665, 7.505, 11.324], [12.011, 13.945, 13.685], [8.034, 10.952, 3.127], [9.615, 13.901, 2.12], [10.376, 10.659, 9.059], [1.38, 14.027, 13.243], [12.175, 1.376, 7.627], [13.58, 5.983, 1.19], [10.316, 6.872, 2.369], [8.558, 13.278, 12.784], [12.999, 10.186, 6.101], [5.418, 2.84, 6.387], [12.239, 5.588, 7.677], [8.386, 5.135, 10.17], [5.814, 13.771, 1.133], [2.155, 14.173, 1.396], [6.861, 0.148, 4.405], [4.641, 11.141, 11.687], [9.31, 4.096, 6.829], [5.436, 11.516, 5.626], [4.779, 13.648, 11.604], [4.769, 5.424, 3.814], [9.731, 5.529, 13.689], [5.235, 4.25, 9.018], [12.485, 13.079, 5.243], [3.991, 8.499, 6.293], [6.965, 8.266, 4.464], [11.636, 7.223, 10.208], [4.221, 6.082, 10.468], [13.051, 0.161, 3.192], [2.164, 3.561, 2.264], [2.414, 10.879, 0.412], [0.832, 7.384, 7.661], [7.444, 12.501, 9.748], [11.199, 12.887, 10.086], [2.462, 5.197, 13.12], [6.185, 5.789, 13.147], [12.86, 3.455, 4.524], [11.788, 9.072, 14.129], [3.09, 7.563, 13.748]], "Se": [[11.146, 3.346, 8.521], [9.188, 6.224, 8.227], [13.651, 1.194, 12.913], [10.364, 4.799, 11.525], [11.656, 12.041, 12.278], [11.91, 11.022, 4.182], [9.168, 9.09, 4.164], [0.491, 5.084, 7.519], [4.492, 3.08, 4.24], [13.908, 8.618, 9.45], [6.324, 8.429, 6.733], [0.192, 4.986, 3.522], [1.061, 3.693, 14.176], [4.715, 11.05, 14.155], [2.139, 12.041, 2.429], [8.316, 11.213, 7.994], [11.307, 4.683, 1.039], [10.696, 14.159, 6.449], [6.12, 5.011, 6.914], [3.28, 7.154, 4.483], [6.499, 0.561, 13.023], [5.444, 7.875, 14.016], [13.981, 2.084, 6.211], [12.657, 12.77, 1.451], [7.054, 6.092, 3.569], [10.19, 9.165, 10.888], [12.97, 0.229, 9.563], [3.154, 10.638, 5.843], [5.797, 10.044, 3.28], [7.047, 6.826, 11.155], [5.621, 13.914, 9.319], [12.897, 7.168, 12.656], [7.21, 3.116, 9.958], [11.594, 2.025, 3.078], [2.523, 8.837, 11.798], [3.893, 2.451, 8.154], [9.488, 7.853, 0.018], [8.487, 12.624, 4.732], [10.045, 0.991, 14.05], [7.713, 4.445, 0.137], [7.49, 1.219, 2.362], [7.165, 11.088, 11.627], [1.868, 8.68, 1.219], [4.036, 1.309, 1.173], [0.144, 8.316, 5.562], [12.457, 8.13, 2.198], [8.724, 11.713, 1.009], [4.689, 13.532, 4.341], [14.08, 12.175, 6.782], [11.272, 5.101, 5.292], [4.54, 4.166, 12.413], [1.503, 5.286, 10.874], [1.023, 1.052, 3.192], [3.091, 7.794, 8.378], [9.166, 14.196, 10.272], [1.091, 11.697, 12.799], [3.86, 5.325, 1.658], [2.8, 0.846, 11.614], [11.273, 9.196, 7.41], [7.305, 1.368, 6.388]]}}, "structure_relaxed_by_dft": {"cubic_cell_side_angstrom": 14.277, "positions_angstrom": {"Ge": [[0.792, 7.284, 11.502], [12.076, 13.965, 13.809], [8.01, 11.017, 3.115], [9.615, 13.976, 2.101], [10.397, 10.742, 9.137], [1.373, 14.017, 13.307], [12.289, 1.368, 7.738], [13.528, 6.575, 0.728], [10.376, 6.876, 2.515], [8.537, 13.285, 12.847], [12.984, 10.245, 6.204], [5.467, 2.915, 6.296], [12.415, 5.6, 7.807], [8.596, 5.199, 10.343], [5.782, 13.705, 1.083], [2.145, 14.115, 1.397], [6.861, 0.146, 4.344], [4.636, 11.148, 11.555], [9.496, 3.995, 7.166], [5.398, 11.594, 5.656], [4.737, 13.666, 11.578], [4.593, 5.454, 3.756], [9.814, 5.585, 13.867], [5.462, 4.276, 9.011], [12.468, 13.18, 5.3], [3.983, 8.543, 6.286], [6.881, 8.294, 4.375], [11.807, 7.484, 10.527], [4.381, 6.042, 10.474], [13.107, 0.121, 3.222], [1.878, 3.529, 2.071], [2.418, 10.834, 0.26], [0.835, 7.474, 7.775], [7.466, 12.604, 9.751], [11.247, 12.924, 10.188], [2.599, 5.172, 12.956], [6.359, 5.761, 13.289], [12.967, 3.396, 4.584], [11.283, 9.424, 0.212], [3.211, 7.538, 13.609]], "Se": [[11.475, 3.365, 8.79], [9.307, 6.236, 8.354], [13.739, 1.182, 13.112], [10.536, 4.858, 11.732], [11.74, 12.062, 12.374], [11.815, 11.088, 4.32], [9.11, 9.092, 4.103], [0.566, 5.157, 7.509], [4.395, 3.105, 4.209], [14.142, 8.679, 9.623], [6.333, 8.496, 6.671], [0.172, 4.866, 3.534], [0.955, 3.911, 13.984], [4.711, 11.085, 14.033], [2.188, 11.941, 2.331], [8.375, 11.314, 8.009], [11.543, 4.883, 1.021], [10.711, 0.059, 6.546], [6.272, 5.044, 6.863], [3.229, 7.273, 4.443], [6.497, 0.444, 13.059], [5.508, 7.756, 14.246], [14.08, 2.008, 6.278], [12.688, 12.757, 1.508], [6.881, 6.118, 3.473], [10.115, 9.301, 10.983], [13.045, 0.145, 9.662], [3.125, 10.693, 5.877], [5.762, 10.121, 3.237], [7.31, 6.883, 11.401], [5.655, 14.033, 9.299], [12.716, 8.009, 12.98], [7.458, 3.163, 9.969], [11.682, 2.017, 3.081], [2.759, 8.769, 11.656], [4.036, 2.53, 8.154], [9.239, 7.815, 0.279], [8.459, 12.68, 4.757], [10.099, 0.947, 14.152], [7.86, 4.375, 0.215], [7.477, 1.17, 2.276], [7.161, 11.166, 11.625], [1.896, 8.622, 1.001], [4.03, 1.201, 1.198], [0.066, 8.378, 5.664], [12.386, 8.333, 2.284], [8.696, 11.741, 1.002], [4.673, 13.588, 4.345], [14.065, 12.255, 6.832], [11.392, 5.013, 5.499], [4.769, 4.17, 12.445], [2.011, 5.08, 10.604], [1.052, 0.908, 3.259], [3.145, 7.806, 8.364], [9.204, 14.238, 10.386], [1.039, 11.709, 12.784], [3.533, 5.372, 1.667], [2.769, 0.81, 11.665], [11.351, 9.216, 7.587], [7.367, 1.459, 6.24]]}}, "run_times": ["melt and quench on a learned NEP in LAMMPS, and an anneal on PET-MAD-S 1.6, 6 runs (100 atoms): 774 to 871 s each on 4 vCPUs (AMD EPYC, Intel Xeon).", "r²SCAN+rVV10 relaxation in VASP, 6 runs (100 atoms): 410 to 1,213 s each on 16 vCPUs (AMD EPYC, Intel Xeon).", "r²SCAN response to a field in VASP, 4 runs (100 atoms): 909 to 3,490 s each on 16 vCPUs (AMD EPYC, Intel Xeon).", "r²SCAN+rVV10 force constants in VASP, 4 runs (100 atoms): 427 to 742 s each on 16 vCPUs (AMD EPYC, Intel Xeon).", "r²SCAN+rVV10 elastic constants in VASP, 6 runs (100 atoms): 644 to 2,364 s each on 16 vCPUs (AMD EPYC, Intel Xeon).", "HSE06 levels in VASP, 4 runs (100 atoms): 181 to 262 s each on 16 vCPUs (AMD EPYC, Intel Xeon).", "r²SCAN optical spectrum in VASP, 4 runs (100 atoms): 479 to 641 s each on 16 vCPUs (AMD EPYC, Intel Xeon)."]}